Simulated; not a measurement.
{"formula": "Zn4Si2O7(OH)2", "space_group": "Cm", "property": "refractive index and optical absorption", "method": {"name": "r²SCAN by independent particles, moved to HSE06's gap, without excitons, local fields, phonons or spin–orbit coupling", "program": "dft", "known_error": "In our tests on 54 crystals with direct gaps over 1.2 eV, it missed the refractive index measured below the gap by 3% on average, while Abbe numbers were about a quarter too high, and absorption near the edge was often only half the measured."}, "notes": ["The remaining notes are on the crystal's structure and ground state.", "The gap in r²SCAN is typically 20 to 30% too narrow, by our tests."], "structure": {"cell": {"a": 9.62, "b": 10.866, "c": 5.086, "beta": 122.14}, "sites": [["Zn", "4b", 0, 0.1571, 0], ["Zn", "4b", 0.0781, 0.3427, 0.5786], ["H", "2a", 0.223, 0, 0.2038], ["H", "2a", 0.4376, 0, 0.1827], ["Si", "4b", 0.2877, 0.3567, 0.2787], ["O", "2a", 0.1045, 0, 0.0649], ["O", "2a", 0.4662, 0, 0.3955], ["O", "2a", 0.7923, 0, 0.1896], ["O", "4b", 0.1183, 0.3012, 0.986], ["O", "4b", 0.2884, 0.3415, 0.5964], ["O", "4b", 0.4475, 0.292, 0.3087]], "relaxed_in": "r²SCAN", "starting_structure": "a calculated one from the Materials Project"}, "values": {"refractive_index_at_long_wavelengths": 1.57, "electronic_permittivity": 2.46, "refractive_index_at_589_nm": 1.58, "birefringence_at_long_wavelengths": 0.007, "birefringence_at_589_nm": 0.008, "abbe_number": 55, "onset_of_direct_absorption_at_1_per_μm_eV": 5.36, "onset_above_band_gap_eV": 0.23, "onset_of_direct_absorption_at_10_per_μm_eV": 6.35, "direct_absorption_at_589_nm_per_μm": 0, "efficiency_of_an_ideal_solar_cell_0.5_μm_thick_by_direct_absorption_percent": 0.0}, "ground_state": {"method": "r²SCAN", "program": "dft", "energy_above_hull_meV_per_atom": 18, "magnetic_order": "none"}, "notes_on_the_results": {"notes": ["Every transition is moved up by 1.38 eV, which makes the least direct gap 5.27 eV, as in HSE06. The band gap in HSE06 is 5.13 eV, and without phonons nothing is absorbed between the two.", "The transition across r²SCAN's least direct gap, at Γ, is weak: its Kane energy 2|p|²/m is 0.93 eV, as a mean over polarisations. The first transition at that point whose mean Kane energy is 1 eV or more lies 0.17 eV higher.", "Some polarisation reaches 1 per μm at 5.28 eV, and at 5.50 eV all of them do, a spread of 0.21 eV. The first polarisation lies at 21° from c and the last at 58° from a, 84° apart.", "The onsets share the error of HSE06's gap. In our tests on crystals other than halides to which it gave 4 to 6 eV, HSE06 missed 14 measured band gaps by 0.4 eV on average, nearly always too narrow, and 28 edges of absorption by as much, either way."]}, "run_times": {"this_property": ["HSE06 single point with band energies (17 atoms, 24 k-points, bands at 4 k-points): 28 s on 16 vCPUs (AMD EPYC).", "r²SCAN single point with independent-particle optics (17 atoms, 72 k-points, 36-point k-mesh for the optics, 106 bands, k·p interpolation between the k-points): 31 s on 4 vCPUs (AMD EPYC).", "r²SCAN single point with independent-particle optics (17 atoms, 72 k-points, 1 k-point for the optics, 30 empty bands): 18 s on 4 vCPUs (AMD EPYC).", "Together these used 11 vCPU-minutes."]}}